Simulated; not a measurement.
{"formula": "CrMn2ZnN", "space_group": "P4/mmm", "property": "Bader charges", "method": {"name": "r²SCAN, with Bader's analysis of the density", "program": "our DFT code", "known_error": "In our tests on over 100 crystals, our DFT code's and VASP's mean charges of an element differed by 0.01 e in the median, and by about 0.3 e at most, in perchlorates, where our DFT code's match a calculation with all the electrons."}, "notes": ["A Bader charge is not an oxidation state: in a salt it's usually smaller, and in an alloy it also counts how the atoms share the space.", "Our own script averages the atoms' charges, and gives any maximum of the density on a bond between two like atoms of a non-metal or metalloid to those atoms.", "Electrons between the atoms, as in an electride, count as an atom's unless the density has a maximum there.", "The remaining notes are on the crystal's structure and ground state.", "A non-collinear magnetic order, of which none was calculated, may be lower.", "r²SCAN can give a metal moments that are too large, or that the real one lacks, and can choose the wrong order.", "r²SCAN's large moments on Mn made several metals' volumes over 5% too large in our tests."], "caution": "The crystal's structure or ground state is in some doubt; see the notes after the results.", "values": {"mean_charges_e": {"Cr": 0.75, "Mn": 0.73, "Zn": -0.5, "N": -1.7}, "mean_basin_volumes_Å3": {"Cr": 11.8, "Mn": 11.7, "Zn": 16.7, "N": 9.7}}, "structure": {"cell": {"a": 3.987, "c": 3.878}, "sites": [["Cr", "1a", 0, 0, 0], ["Mn", "2e", 0, 0.5, 0.5], ["Zn", "1c", 0.5, 0.5, 0], ["N", "1b", 0, 0, 0.5]], "relaxed_in": "r²SCAN", "starting_structure": "a calculated one from the Alexandria database"}, "ground_state": {"method": "r²SCAN", "program": "our DFT code", "energy_above_hull_meV_per_atom": 48, "magnetic_order": "antiferromagnetic", "kind_of_order_is_decided_in_this_method": false}, "notes_on_the_results": {"notes": ["The remaining notes are on the crystal's structure and ground state.", "The magnetic order is undecided, since the lowest states are too close to rank with confidence.", "In its magnetic order, a distortion shifts atoms by up to 0.07 Å, which is averaged out in the structure that is given."]}, "run_times": {"this_property": ["Our DFT code, r²SCAN single point with Bader charges (10 atoms, 810 k-points, spin-polarised): 30 s on 16 vCPUs (AMD EPYC)."]}}